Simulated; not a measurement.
{"film": "amorphous InGaZnO₄ of low density (5.53 g/cm³)", "defect": "one H in an oxygen vacancy", "method": "Plane-wave PAW DFT in VASP 6.6.1, with the potentials In_d, Ga_d_GW, Zn, O and H, at 450 eV, in a periodic amorphous cell of about 72 metal atoms, made self-consistent at the one k-point (¼, ¼, ¼). Each run begins with a rough one in PBEsol, which in a charged cell gives a BRMIX warning, as it starts from neutral atoms. Every run is a single point at a structure that r²SCAN relaxed in our DFT code, in a cell that a learned potential had quenched. A defect's structure is a minimum from a search about one site. It needn't be the lowest there, nor its charge the stable one. The cell has one defect for about 100 O, and a uniform background cancels any charge. Its O are matched to the perfect film's by the least movement, which also names any vacant site, and a distance from the defect is from the nearest of that site and its H. r²SCAN and LAK are meta-GGAs, and HSE06 is a screened hybrid. A quadrupole coupling, as NMR sees it, is C_Q = eQV_zz/h, where V_zz is the largest principal value in size of the electric field gradient at the nucleus, with the atoms at rest and no spin. η is that tensor's asymmetry, from 0 to 1, and near 1 the sign of C_Q means little. Q is 2.85783 for ²H, −25.58 for ¹⁷O, 772 for ¹¹⁵In, 107 for ⁷¹Ga and 122 for ⁶⁷Zn, in mb (Pyykkö, Mol. Phys. 116, 1328, 2018), the last good to 8%. The cores are frozen, so their polarisation is left out. The atoms described are any H, any hydroxyl's O, the nearest metal to any H on metal and, where electrons are trapped, the nearby metal or pair of metals whose spheres gain most s electrons in r²SCAN. Beside an H, those must also match the metals that hold the electrons in our DFT code. If that leaves no O or no metal, the most changed one is added, which is that within 4 Å whose 1s level the defect moves most, up or down. In, Ga and Zn count as bonded to O within 2.65, 2.35 and 2.5 Å, and to H within 2.45, 2.2 and 2.25, and H to O within 1.3.", "film's_making": "The film is modelled by 8 cubic, periodic and stoichiometric cells of 168 atoms, with no surface and no hydrogen of their own. A learned potential cooled each from a melt, at 10 K/ps from 1,900 to 700 K, in a swollen box that it then released, which left it less dense, with wider voids. r²SCAN relaxed the cells to zero pressure, though a cube keeps a shear stress of about 1 GPa, and aged them: it put a vacancy (neutral, and +2) or a proton at each O, or a hydride beside each metal atom, relaxed, undid that and relaxed again, and kept any form that was over 0.04 eV lower with no O–O or metal–metal bond. A wider search can still find lower ones. A sputtered or ALD film isn't made so, and its structure may differ.", "known_errors": "Against PySCF's r²SCAN with all electrons in 11 small molecules, the gradients at In, Ga and Zn were on average 10 to 12% too small with the usual potentials, and 2 to 4% with semicore ones, which free the next s and p shells. With either they were about 4% too small at O, and 3% too large at H. In four cells of amorphous InGaZnO₄, semicore potentials raised In's by 10%, Ga's by 9% and Zn's by 4%. No value here is corrected for that. In five defects' cells with the usual potentials, a cutoff of 600 eV or four k-points moved an element's in r²SCAN by under 1% on average. No larger cell was tried, and no second code has repeated a film.", "lab_check": "Against seven measured couplings of Zn, Ga and O in crystalline oxides and hydroxides, r²SCAN's median miss was 20%, which misses our bar of 15%, LAK's 20% and HSE06's 18%. r²SCAN's were 20 to 26% too small at three Ga, 43% at the one Zn, and up to 17% too large at three O. With semicore potentials, which we tried afterwards, its median miss was 18%. We found none at In or H, or in a film.", "series": "Quadrupole couplings: single H atoms in oxygen vacancies in amorphous InGaZnO₄ of low density (5.53 g/cm³)", "cell": {"name": "cell 2, site 166", "atoms_with_no_defect": "In24 Ga24 Zn24 O96", "side_Å": 12.94, "film's_density_g/cm³": 5.53}, "charge": "+1", "hydrogen_is": "H on metal", "metals_about_the_vacant_site_in_the_perfect_film": "In3Ga", "atoms_within_4_Å_of_the_defect_or_described_below,_by_their_numbers_in_this_cell,_xyz_in_Å": "the vacant site: 0.40 0.10 0.17; H 167: 0.00 0.00 0.00; Ga 43: -0.39 -0.18 -1.59; In 2: -1.15 -0.61 1.61; O 89: 2.35 1.49 0.25; In 0: 0.65 2.23 1.32; O 143: -0.12 0.83 2.64; In 13: 2.97 -0.43 -0.04; O 104: 1.92 -2.12 0.60; O 145: -2.08 0.48 -1.80; O 121: -0.16 -1.94 -2.01; O 126: 0.67 1.08 -2.50; O 165: -1.99 -2.09 0.37; O 109: 0.16 3.10 -0.51; O 119: -2.97 0.34 1.05; Zn 65: 1.44 -2.76 -1.15; O 83: 2.66 -1.11 -1.99; O 91: -0.22 -2.27 2.66; In 18: 1.99 2.82 -1.44; In 20: -3.36 -0.93 -0.75; Ga 38: 1.41 -3.11 2.17", "about_this_form": ["The film doesn't go back once this defect is undone, so its changes include a lasting rearrangement."], "nuclei": [{"nucleus": "²H of atom 167", "is": "an H on metal", "neighbours_(and_how_many_O_each_metal_has)": "Ga at 1.65 Å (3 O), In at 2.07 Å (5 O); nearest O at 2.77 and 2.79 Å", "C_Q_MHz": {"r²SCAN": 0.063, "LAK": 0.065, "HSE06": 0.065}, "η": {"r²SCAN": 0.28, "LAK": 0.29, "HSE06": 0.28}}, {"nucleus": "¹⁷O of atom 143", "is": "the most changed O within 4 Å", "neighbours_(and_how_many_O_each_metal_has)": "Zn at 1.98 Å (4 O), In at 2.06 Å (5 O), In at 2.07 Å (5 O), In at 2.48 Å (6 O)", "from_the_defect_Å": 2.63, "in_the_perfect_film": "Zn at 2.03 Å (4 O), In at 2.08 Å (5 O), In at 2.15 Å (6 O), In at 2.21 Å (6 O)", "moved_from_there_Å": 0.19, "in_the_perfect_film_in_r²SCAN": {"C_Q_MHz": 2.55, "η": 0.34}, "C_Q_MHz": {"r²SCAN": 3.36, "LAK": 2.99, "HSE06": 3.62}, "η": {"r²SCAN": 0.33, "LAK": 0.4, "HSE06": 0.29}}, {"nucleus": "⁷¹Ga of atom 43", "is": "the nearest metal to an H on metal", "neighbours": "O at 1.81, 1.83 and 1.88 Å; H at 1.65 Å; nearest metal Ga at 3.11 Å", "from_the_defect_Å": 1.65, "in_the_perfect_film": "O at 1.82, 1.84, 1.87 and 1.87 Å; nearest metal Ga at 3.10 Å", "moved_from_there_Å": 0.12, "in_the_perfect_film_in_r²SCAN": {"C_Q_MHz": -12.0, "η": 0.66}, "C_Q_MHz": {"r²SCAN": -14.5, "LAK": -14.7, "HSE06": -15.5}, "η": {"r²SCAN": 0.33, "LAK": 0.33, "HSE06": 0.33}}], "other_atoms_within_4_Å": {"columns": "the atom (and its neighbours), its distance from the defect in Å, C_Q in MHz in the perfect film in r²SCAN, the same here in r²SCAN, LAK and HSE06, and η here in r²SCAN", "rows": ["In 2 (5 O and 1 H, was 5 O) 2.07 -209 -247 246 -262 0.99", "O 89 (In3, was In4) 2.40 -2.95 4.57 4.32 4.76 0.93", "In 0 (5 O, was 6 O) 2.44 -188 -227 -224 -239 0.49", "In 13 (4 O, was 5 O) 2.64 -205 -185 -182 -196 0.90", "O 104 (InGaZn) 2.73 5.35 5.16 4.78 5.39 0.49", "O 145 (In2Ga) 2.79 4.58 4.32 -4.04 4.59 0.99", "O 121 (InGaZn) 2.79 4.94 -4.89 -4.62 -5.09 0.99", "O 126 (In2Ga2) 2.80 3.57 3.37 3.22 3.47 0.71", "O 165 (In3) 2.91 5.08 5.14 4.74 5.38 0.73", "O 109 (In2Zn) 3.08 3.90 4.30 3.90 4.56 0.39", "O 119 (In3Zn) 3.17 -1.70 -1.58 -1.45 -1.64 0.20", "Zn 65 (4 O) 3.31 -26.2 -26.0 -26.3 -27.2 0.82", "O 83 (In2Zn2) 3.35 2.84 -2.70 -2.50 -2.90 0.86", "O 91 (In2GaZn) 3.49 -1.98 1.95 1.84 2.02 0.82", "In 18 (6 O) 3.54 232 -200 -198 -211 0.93", "In 20 (6 O) 3.57 -126 -115 -114 -121 0.57", "Ga 38 (5 O) 3.92 15.7 14.6 14.6 15.1 0.63"]}, "run_times": ["r²SCAN ground state, with core levels and field gradients, in VASP, 2 runs (168 atoms): 938 to 1,280 s each on 16 vCPUs (AMD EPYC, Intel Xeon).", "LAK ground state, with core levels and field gradients, in VASP (168 atoms): 841 s on 16 vCPUs (AMD EPYC).", "HSE06 ground state, with core levels and field gradients, in VASP (168 atoms): 3,101 s on 16 vCPUs (Intel Xeon)."]}